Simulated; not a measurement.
{"material": "Be(0001) on Ga₂O₃(010) (β-gallia structure)", "family": "metal films on ceramics with which they would react", "design": {"metal": "Be(0001)", "substrate": "Ga2O3(010)"}, "interface": "Be(0001) on Ga₂O₃(010) (β-gallia structure)", "metal_structure": "hcp", "model": "A clean film on a clean face, at 0 K. It is strained to a common cell with at least six of its atoms to a layer, and never to a smaller one or a multiple of that, even where the two lattices match, so it usually meets the face at many different sites. The work of adhesion is the work to part them, or twice the metal's surface energy if that is less. The contact angle follows from it by the Young–Dupré equation.", "method": "r²SCAN+rVV10 with PAW at 450 eV, in the DFT code. The learned potential PET-MAD searched for the face's reconstruction and the film's placing, and DFT relaxed the lowest that it found, with the ceramic's lower half held and the film's outer layers rigid. There is no dipole correction. Each material's crystal and surface energy, and an insulator's band edges, were calculated once beforehand, and aren't among this design's timed runs.", "check_against_measurements": {"summary": "This method failed its check. On 45 pairs that would react, changes in the work of adhesion were 1.3 J/m² from those of liquid drops, mostly read at second hand, where 0.45 was allowed and predicting none gives 0.94. Under half of the large changes had the right sign. The drops' works were divided by 0.78, for temperature. A real drop lies on the products of its reaction, while this film lies on the unreacted crystal. The angle was not scored, and the height and any barrier are unchecked.", "properties": {}}, "warnings": ["A barrier below about 1 eV may be no barrier at all, since r²SCAN's Fermi level stops near its own conduction edge, which lies up to 0.8 eV below HSE06's."], "caution": "Some of these results are doubtful; see the notes after them.", "work_of_adhesion_J_per_m2": 2.08, "work_to_part_J_per_m2": 2.08, "work_to_part_before_sides_relax_J_per_m2": 4.53, "work_to_part_by_PET_MAD_J_per_m2": 1.76, "given_back_as_sides_relax_J_per_m2": {"film": 1.14, "ceramic": 1.31}, "contact_angle_degrees": 88, "metal_surface_energy_J_per_m2": 1.99, "ceramic_surface_energy_mean_of_both_faces_J_per_m2": 2.01, "first_layer_above_highest_ceramic_atom_angstrom": 1.59, "first_layer_to_nearest_ceramic_atom": {"Be–Ga": {"least_angstrom": 2.22, "mean_angstrom": 2.57, "film_atoms": 16, "film_atoms_near_the_least": 10, "near_means_within_angstrom": 0.35}, "Be–O": {"least_angstrom": 1.6, "mean_angstrom": 2.29, "film_atoms": 16, "film_atoms_near_the_least": 8, "near_means_within_angstrom": 0.35}}, "in_the_top_angstrom_of_a_cell_of_the_bare_face": "6 O and 4 Ga", "area_angstrom2": 68.7, "film_principal_strains": [0.0411, -0.0675], "angle_as_laid_between_film_shortest_in_plane_bond_and_face_shortest_repeat_degrees": 20.4, "k_mesh": [5, 2, 1], "electron_barrier_with_HSE06_edges_eV": 0.29, "ceramic_HSE06_gap_on_its_mesh_eV": 4.26, "barrier_range_over_the_middle_atoms_eV": 0.68, "barrier_definition": "The bulk's HSE06 conduction edge, lined up on the electrostatic potential at the slab's middle atoms, less the slab's r²SCAN+rVV10 Fermi level. The range is the span of those atoms' line-ups. That span is between single sites of a thin, relaxed slab, and isn't the mean's error. In 173 test designs the innermost atoms alone moved the mean by at most about 0.25 eV.", "bulk_HSE06_and_r2SCAN_edges_seconds_on_16_CPUs": 66, "crystals": ["Ga₂O₃ is indexed in C2/m, with a = 12.210 Å, b = 3.032 Å, c = 5.794 Å, β = 103.8°, as DFT relaxed it."], "structure_relaxed_by_PET_MAD": {"cell_angstrom": [[-1.368, 5.63, 0.0], [-12.202, 0.0, 0.0], [0.0, 0.0, 26.136]], "elements": ["Ga", "Ga", "Ga", "Ga", "O", "O", "O", "O", "O", "O", "Ga", "Ga", "Ga", "Ga", "O", "O", "O", "O", "O", "O", "Ga", "Ga", "Ga", "Ga", "O", "O", "O", "O", "O", "O", "Ga", "Ga", "Ga", "Ga", "O", "O", "O", "O", "O", "O", "Ga", "Ga", "Ga", "Ga", "O", "O", "O", "O", "O", "O", "Ga", "Ga", "Ga", "Ga", "O", "O", "O", "O", "O", "O", "Be", "Be", "Be", "Be", "Be", "Be", "Be", "Be", "Be", "Be", "Be", "Be", "Be", "Be", "Be", "Be", "Be", "Be", "Be", "Be", "Be", "Be", "Be", "Be", "Be", "Be", "Be", "Be", "Be", "Be", "Be", "Be", "Be", "Be", "Be", "Be", "Be", "Be", "Be", "Be", "Be", "Be", "Be", "Be", "Be", "Be", "Be", "Be", "Be", "Be", "Be", "Be", "Be", "Be", "Be", "Be", "Be", "Be", "Be", "Be", "Be", "Be", "Be", "Be"], "positions_angstrom": [[-5.7, 4.509, 5.843], [-7.867, 1.117, 5.842], [-2.08, 0.945, 5.85], [-11.49, 4.684, 5.85], [-4.823, 3.044, 5.566], [-8.747, 2.581, 5.566], [-13.172, 4.216, 5.524], [-0.398, 1.412, 5.524], [-9.691, 5.052, 5.501], [-3.879, 0.574, 5.5], [-11.604, 1.645, 7.02], [-1.965, 3.984, 7.02], [-8.916, 3.665, 7.067], [-4.653, 1.963, 7.068], [-10.246, 0.399, 7.186], [-3.324, 5.229, 7.186], [-6.508, 1.296, 7.074], [-7.061, 4.332, 7.073], [-2.647, 2.23, 7.177], [-10.922, 3.399, 7.177], [-6.082, 4.481, 8.649], [-7.489, 1.15, 8.649], [-2.152, 0.874, 8.649], [-11.418, 4.756, 8.649], [-4.843, 3.133, 8.649], [-8.727, 2.498, 8.649], [-1.057, 4.171, 8.649], [-12.513, 1.46, 8.649], [-9.429, 5.008, 8.649], [-4.141, 0.622, 8.649], [-11.46, 1.661, 10.126], [-2.098, 3.98, 10.155], [-8.906, 3.711, 10.104], [-4.655, 1.931, 10.121], [-10.2, 0.331, 10.158], [-3.363, 5.315, 10.224], [-6.495, 1.333, 10.207], [-7.066, 4.297, 10.192], [-2.674, 2.199, 10.188], [-10.906, 3.439, 10.176], [-6.087, 4.467, 11.735], [-7.555, 1.137, 11.715], [-2.119, 0.94, 11.683], [-11.429, 4.719, 11.624], [-4.922, 3.075, 11.694], [-8.667, 2.558, 11.652], [-1.078, 4.249, 11.7], [-12.469, 1.424, 11.669], [-9.353, 4.983, 11.679], [-4.165, 0.595, 11.786], [-11.48, 1.517, 13.218], [-1.866, 4.027, 13.341], [-9.09, 3.701, 13.111], [-4.638, 1.917, 13.146], [-9.985, 0.403, 13.013], [-3.202, 5.472, 13.403], [-6.677, 1.442, 13.392], [-6.963, 4.154, 13.375], [-2.629, 2.327, 12.996], [-10.99, 3.344, 13.071], [-11.013, 3.48, 14.777], [-12.768, 4.793, 15.266], [-14.806, 3.981, 15.538], [-16.923, 3.338, 15.293], [-12.603, 6.984, 15.447], [-14.512, 6.131, 14.768], [-16.518, 5.354, 14.677], [-18.69, 4.779, 14.847], [-21.156, 4.305, 15.303], [-14.4, 8.261, 15.422], [-16.339, 7.688, 14.58], [-18.134, 6.821, 15.338], [-20.725, 6.343, 14.846], [-10.784, 5.787, 14.479], [-20.646, 8.414, 14.113], [-22.598, 7.796, 15.235], [-9.89, 4.56, 17.152], [-11.725, 5.915, 16.997], [-13.904, 5.296, 16.973], [-16.038, 4.582, 17.039], [-11.514, 8.08, 17.01], [-13.656, 7.369, 17.201], [-15.784, 6.745, 16.541], [-17.818, 5.972, 17.167], [-19.939, 5.293, 16.795], [-11.991, 3.79, 17.006], [-15.406, 8.792, 17.214], [-17.547, 8.079, 17.043], [-19.641, 7.408, 16.889], [-21.788, 6.657, 16.928], [-18.115, 3.879, 17.032], [-21.591, 8.794, 16.962], [-10.757, 3.547, 18.851], [-12.624, 4.955, 18.851], [-14.741, 4.251, 18.851], [-16.858, 3.547, 18.851], [-12.374, 7.066, 18.851], [-14.491, 6.362, 18.851], [-16.608, 5.659, 18.851], [-18.725, 4.955, 18.851], [-20.842, 4.251, 18.851], [-14.242, 8.474, 18.851], [-16.358, 7.77, 18.851], [-18.476, 7.066, 18.851], [-20.592, 6.362, 18.851], [-10.507, 5.659, 18.851], [-20.343, 8.474, 18.851], [-22.46, 7.77, 18.851], [-9.968, 4.486, 20.636], [-11.835, 5.893, 20.636], [-13.952, 5.19, 20.636], [-16.069, 4.486, 20.636], [-11.586, 8.005, 20.636], [-13.702, 7.301, 20.636], [-15.819, 6.597, 20.636], [-17.936, 5.893, 20.636], [-20.053, 5.19, 20.636], [-12.085, 3.782, 20.636], [-15.57, 8.708, 20.636], [-17.687, 8.005, 20.636], [-19.804, 7.301, 20.636], [-21.92, 6.597, 20.636], [-18.186, 3.782, 20.636], [-21.671, 8.708, 20.636]]}, "structure_relaxed_by_DFT": {"cell_angstrom": [[-1.368, 5.63, 0.0], [-12.202, 0.0, 0.0], [0.0, 0.0, 26.136]], "elements": ["Ga", "Ga", "Ga", "Ga", "O", "O", "O", "O", "O", "O", "Ga", "Ga", "Ga", "Ga", "O", "O", "O", "O", "O", "O", "Ga", "Ga", "Ga", "Ga", "O", "O", "O", "O", "O", "O", "Ga", "Ga", "Ga", "Ga", "O", "O", "O", "O", "O", "O", "Ga", "Ga", "Ga", "Ga", "O", "O", "O", "O", "O", "O", "Ga", "Ga", "Ga", "Ga", "O", "O", "O", "O", "O", "O", "Be", "Be", "Be", "Be", "Be", "Be", "Be", "Be", "Be", "Be", "Be", "Be", "Be", "Be", "Be", "Be", "Be", "Be", "Be", "Be", "Be", "Be", "Be", "Be", "Be", "Be", "Be", "Be", "Be", "Be", "Be", "Be", "Be", "Be", "Be", "Be", "Be", "Be", "Be", "Be", "Be", "Be", "Be", "Be", "Be", "Be", "Be", "Be", "Be", "Be", "Be", "Be", "Be", "Be", "Be", "Be", "Be", "Be", "Be", "Be", "Be", "Be", "Be", "Be"], "positions_angstrom": [[-5.7, 4.509, 5.843], [-7.867, 1.117, 5.842], [-2.08, 0.945, 5.85], [-11.49, 4.684, 5.85], [-4.823, 3.044, 5.566], [-8.747, 2.581, 5.566], [-13.172, 4.216, 5.524], [-0.398, 1.412, 5.524], [-9.691, 5.052, 5.501], [-3.879, 0.574, 5.5], [-11.604, 1.645, 7.02], [-1.965, 3.984, 7.02], [-8.916, 3.665, 7.067], [-4.653, 1.963, 7.068], [-10.246, 0.399, 7.186], [-3.324, 5.229, 7.186], [-6.508, 1.296, 7.074], [-7.061, 4.332, 7.073], [-2.647, 2.23, 7.177], [-10.922, 3.399, 7.177], [-6.082, 4.481, 8.649], [-7.489, 1.15, 8.649], [-2.152, 0.874, 8.649], [-11.418, 4.756, 8.649], [-4.843, 3.133, 8.649], [-8.727, 2.498, 8.649], [-1.057, 4.171, 8.649], [-12.513, 1.46, 8.649], [-9.429, 5.008, 8.649], [-4.141, 0.622, 8.649], [-11.465, 1.645, 10.138], [-2.106, 3.974, 10.159], [-8.905, 3.705, 10.12], [-4.666, 1.919, 10.139], [-10.213, 0.314, 10.133], [-3.357, 5.317, 10.196], [-6.51, 1.33, 10.197], [-7.066, 4.287, 10.173], [-2.673, 2.194, 10.159], [-10.917, 3.423, 10.129], [-6.099, 4.465, 11.734], [-7.599, 1.104, 11.71], [-2.138, 0.939, 11.682], [-11.428, 4.67, 11.603], [-4.929, 3.078, 11.664], [-8.677, 2.541, 11.622], [-1.084, 4.23, 11.676], [-12.487, 1.406, 11.649], [-9.349, 4.946, 11.632], [-4.182, 0.6, 11.721], [-11.471, 1.468, 13.193], [-1.874, 4.026, 13.334], [-9.06, 3.665, 13.122], [-4.662, 1.927, 13.141], [-9.963, 0.39, 12.913], [-3.231, 5.482, 13.338], [-6.712, 1.38, 13.357], [-7.002, 4.12, 13.341], [-2.653, 2.317, 12.993], [-10.993, 3.308, 12.991], [-11.065, 3.487, 14.644], [-12.822, 4.76, 15.207], [-14.869, 3.967, 15.53], [-16.944, 3.33, 15.236], [-12.619, 6.948, 15.397], [-14.558, 6.122, 14.699], [-16.538, 5.332, 14.623], [-18.657, 4.749, 14.787], [-21.233, 4.221, 15.295], [-14.391, 8.256, 15.37], [-16.382, 7.666, 14.586], [-18.248, 6.808, 15.293], [-20.844, 6.278, 14.768], [-10.84, 5.78, 14.413], [-20.577, 8.364, 14.162], [-22.605, 7.727, 15.197], [-9.837, 4.706, 17.134], [-11.617, 6.058, 16.962], [-13.848, 5.413, 16.905], [-15.989, 4.691, 17.037], [-11.444, 8.26, 16.908], [-13.57, 7.48, 17.155], [-15.685, 6.813, 16.525], [-17.74, 6.074, 17.129], [-19.851, 5.408, 16.627], [-11.892, 3.907, 16.937], [-15.304, 8.909, 17.155], [-17.466, 8.173, 16.946], [-19.599, 7.548, 16.821], [-21.72, 6.761, 16.909], [-18.06, 4.0, 16.98], [-21.497, 8.885, 16.854], [-10.72, 3.608, 18.807], [-12.587, 5.015, 18.807], [-14.704, 4.311, 18.807], [-16.821, 3.608, 18.807], [-12.338, 7.126, 18.807], [-14.454, 6.423, 18.807], [-16.571, 5.719, 18.807], [-18.688, 5.015, 18.807], [-20.805, 4.311, 18.807], [-14.205, 8.534, 18.807], [-16.322, 7.83, 18.807], [-18.439, 7.126, 18.807], [-20.556, 6.423, 18.807], [-10.47, 5.719, 18.807], [-20.306, 8.534, 18.807], [-22.423, 7.83, 18.807], [-9.931, 4.546, 20.592], [-11.798, 5.954, 20.592], [-13.915, 5.25, 20.592], [-16.032, 4.546, 20.592], [-11.549, 8.065, 20.592], [-13.666, 7.361, 20.592], [-15.783, 6.657, 20.592], [-17.9, 5.954, 20.592], [-20.016, 5.25, 20.592], [-12.048, 3.842, 20.592], [-15.533, 8.769, 20.592], [-17.65, 8.065, 20.592], [-19.767, 7.361, 20.592], [-21.884, 6.657, 20.592], [-18.149, 3.842, 20.592], [-21.634, 8.769, 20.592]]}, "notes_on_the_results": {"warnings": ["The first layer has been pulled out of shape. For 1 of its 16 Be, the nearest atom of the film's other layers is 2.89 Å away, against 2.17 Å as it was laid. Parting the film just behind that layer wasn't calculated.", "By PET-MAD's energies of known phases, these two would react, by 0.92 eV an atom. This is their contact before any new phase has grown."]}, "run_times": ["search of a film's placings with PET-MAD (124 atoms): 188 s on 16 vCPUs (AMD EPYC).", "r²SCAN+rVV10 relaxation of a slab, 5 runs (60 to 124 atoms): 46 to 270 s each on 16 vCPUs (AMD EPYC).", "r²SCAN+rVV10 levels of a slab (124 atoms): 57 s on 16 vCPUs (Intel Xeon)."]}